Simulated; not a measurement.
{"material": "amorphous Al₂Si₂O₇ on InP", "family": "amorphous insulators on silicon, germanium and other cubic channels", "design": {"channel": "InP", "host": "Si", "guest": "Al", "share": 0.5, "nitrogen": 0}, "what": "one periodic stack of amorphous Al₂Si₂O₇ and InP(001), with two interfaces", "formula": "Al30In48O117P40Si30", "method": "A stack is periodic, with two abrupt interfaces on InP(001), and has no native oxide, interlayer, hydrogen or fixed charge. Both of the channel's faces end in In. The insulator has just enough extra anions to take the electrons of the faces' cut bonds. The insulator was melted and quenched between the faces by the learned potential PET-MAD, with every mass set to 25 u, under restraints that keep the channel whole, its back bonds free of anions, the anions apart and the film unpolarised. Then r²SCAN relaxed it for up to about eight steps at one k-point, with the channel's inner planes held, and lined up the two sides by the potentials at their atoms. The insulator's edges are medians over 6 cells of the glass alone, which PET-MAD quenched and r²SCAN relaxed. They are from PBE0 with 1/ε∞ of exact exchange, in one snapshot of PET-MAD's zero-point and 300 K vibrations. The channel's edges are HSE06's at r²SCAN's lattice, with the valence edge raised as spin–orbit coupling raises r²SCAN's. The code is our DFT code, but for the channel's lattice and spin–orbit shift and the glass's ε∞, which are VASP's.", "check_against_measurements": {"summary": "This method failed its check, against internal photoemission from one group on 12 channels and photoemission from seven groups on silicon. Between channels, a change in the insulator's conduction edge over the channel's valence edge was 0.68 eV off (root mean square), where 0.5 was allowed and predicting no change gives 0.70. A change of insulator was 0.69 eV off for electrons, against 0.64, and 0.87 for holes, against 0.92. Without silica, both were about twice as far off as predicting no change. Against internal photoemission, the conduction edges of insulators other than silica lay 0.5 eV too low on silicon, on average, and 0.5 eV too high on germanium. Barriers for holes were 0.7 eV too high on average, and Al₂O₃'s and HfO₂'s on silicon 0.9 to 2.3 eV too high. Nine of the alloy channels weren't compared, SiGe among them. The channel's gap, which the barrier for electrons subtracts, is unchecked, as are the density, the permittivity and the bonds.", "properties": {}}, "caveats": ["The potential feels no long-range field, and it sets where the ions near the interface end up, and so the interface's dipole. Melting eight pairs again in r²SCAN moved their mean barriers by up to 0.7 eV, and the standard errors leave that out.", "A stack has a gap if r²SCAN gives it over 0.3 eV at its one k-point. The others are averaged in, and the mean is unsound if they are the majority.", "By our own rule, a cell is partly crystallised if its cations' strongest Bragg peak is over half a perfect crystal's. Glassy ones have 0.15 to 0.4 of it, and some lie between.", "The hybrid's gaps of these glasses can miss those of real films by about 2 eV either way. Silica's is 9.9 eV against a measured 8.9 (Afanas'ev and Stesmans, 2000)."], "against_photoemission": "This very pair wasn't compared. In the check's Al₂O₃ on InP, the insulator's conduction edge over the channel's valence edge is within 0.1 eV of one group's measured value, and the barrier for holes is 1.08 eV above what follows from that group's gap of the insulator. This design may miss by another amount.", "this_stack": {"electron_barrier_ev": 4.565, "hole_barrier_ev": 2.66, "r2scan_gap_at_one_k_point_ev": 1.495}, "mean_of_all_stacks": {"electron_barrier_ev": 4.414, "hole_barrier_ev": 2.811, "percent_with_a_gap": 100.0}, "partly_crystallised": false, "strongest_bragg_peak_of_the_cations": 0.223, "mean_atom_of_the_channel_faces": {"bonds_to_insulator_anions": 2.312, "bonds_to_insulator_cations": 0.438, "bonds_along_the_face": 0.0, "share_with_under_four_bonds": 0.062}, "largest_force_left_ev_angstrom": 0.11, "quench_ps": 13.8, "structure_from_learned_potential": {"lattice_angstrom": [[11.81, 0.0, 0.0], [0.0, 11.81, 0.0], [0.0, 0.0, 33.969]], "sites_fractional": [["In", 0.0204, 0.9959, 0.4254], ["In", 0.2496, 0.2251, 0.4471], ["In", 0.9725, 0.4599, 0.4228], ["In", 0.2816, 0.7419, 0.4338], ["In", 0.5031, 0.0033, 0.4255], ["In", 0.734, 0.2368, 0.44], ["In", 0.5239, 0.5649, 0.4389], ["In", 0.7477, 0.7686, 0.445], ["P", 0.14, 0.364, 0.3928], ["P", 0.367, 0.131, 0.3903], ["P", 0.1397, 0.8637, 0.3875], ["P", 0.384, 0.6228, 0.3847], ["P", 0.6183, 0.3841, 0.4001], ["P", 0.865, 0.1169, 0.3926], ["P", 0.6341, 0.872, 0.3905], ["P", 0.8707, 0.6316, 0.3968], ["In", 0.9985, 0.2458, 0.3494], ["In", 0.2507, 0.0015, 0.3461], ["In", 0.999, 0.7465, 0.3484], ["In", 0.2475, 0.4965, 0.3469], ["In", 0.5016, 0.2573, 0.3502], ["In", 0.7499, 0.9992, 0.3462], ["In", 0.5047, 0.7552, 0.3456], ["In", 0.7462, 0.4997, 0.3505], ["P", 0.125, 0.125, 0.3042], ["P", 0.375, 0.375, 0.3042], ["P", 0.125, 0.625, 0.3042], ["P", 0.375, 0.875, 0.3042], ["P", 0.625, 0.125, 0.3042], ["P", 0.875, 0.375, 0.3042], ["P", 0.625, 0.625, 0.3042], ["P", 0.875, 0.875, 0.3042], ["In", 0.0, 0.0, 0.2607], ["In", 0.25, 0.25, 0.2607], ["In", 0.0, 0.5, 0.2607], ["In", 0.25, 0.75, 0.2607], ["In", 0.5, 0.0, 0.2607], ["In", 0.75, 0.25, 0.2607], ["In", 0.5, 0.5, 0.2607], ["In", 0.75, 0.75, 0.2607], ["P", 0.125, 0.375, 0.2173], ["P", 0.375, 0.125, 0.2173], ["P", 0.125, 0.875, 0.2173], ["P", 0.375, 0.625, 0.2173], ["P", 0.625, 0.375, 0.2173], ["P", 0.875, 0.125, 0.2173], ["P", 0.625, 0.875, 0.2173], ["P", 0.875, 0.625, 0.2173], ["In", 0.0, 0.25, 0.1738], ["In", 0.25, 0.0, 0.1738], ["In", 0.0, 0.75, 0.1738], ["In", 0.25, 0.5, 0.1738], ["In", 0.5, 0.25, 0.1738], ["In", 0.75, 0.0, 0.1738], ["In", 0.5, 0.75, 0.1738], ["In", 0.75, 0.5, 0.1738], ["P", 0.125, 0.125, 0.1304], ["P", 0.375, 0.375, 0.1304], ["P", 0.125, 0.625, 0.1304], ["P", 0.375, 0.875, 0.1304], ["P", 0.625, 0.125, 0.1304], ["P", 0.875, 0.375, 0.1304], ["P", 0.625, 0.625, 0.1304], ["P", 0.875, 0.875, 0.1304], ["In", 0.0044, 0.9959, 0.0865], ["In", 0.2504, 0.249, 0.0883], ["In", 0.0007, 0.4966, 0.089], ["In", 0.2495, 0.7548, 0.0874], ["In", 0.4943, 0.0081, 0.0877], ["In", 0.7483, 0.2533, 0.0862], ["In", 0.5001, 0.5046, 0.0879], ["In", 0.7505, 0.7507, 0.0868], ["P", 0.1305, 0.3779, 0.0453], ["P", 0.369, 0.1269, 0.0415], ["P", 0.1468, 0.895, 0.0417], ["P", 0.3819, 0.6364, 0.0452], ["P", 0.6278, 0.3869, 0.0439], ["P", 0.8817, 0.1291, 0.0437], ["P", 0.6279, 0.8911, 0.0461], ["P", 0.8793, 0.6209, 0.0467], ["In", 0.0267, 0.2373, 0.0032], ["In", 0.2648, 0.0323, 0.9826], ["In", 0.0409, 0.7316, 0.0164], ["In", 0.2668, 0.4984, 0.0054], ["In", 0.4748, 0.28, 0.0071], ["In", 0.7511, 0.0093, 0.0023], ["In", 0.4932, 0.7823, 0.0042], ["In", 0.746, 0.5196, 0.9973], ["O", 0.9513, 0.8403, 0.6118], ["Si", 0.5909, 0.6318, 0.9437], ["Si", 0.1904, 0.6425, 0.934], ["Al", 0.3986, 0.7373, 0.8274], ["O", 0.0101, 0.9656, 0.6809], ["O", 0.7828, 0.3363, 0.966], ["O", 0.6364, 0.44, 0.86], ["Si", 0.2467, 0.7473, 0.6742], ["O", 0.6872, 0.0157, 0.7997], ["O", 0.0978, 0.2305, 0.6552], ["Si", 0.3901, 0.348, 0.6877], ["Si", 0.9678, 0.9691, 0.7255], ["O", 0.7241, 0.0176, 0.876], ["Al", 0.0051, 0.2342, 0.4778], ["O", 0.0894, 0.1415, 0.4486], ["O", 0.0772, 0.8058, 0.5448], ["O", 0.9246, 0.8448, 0.7387], ["O", 0.7017, 0.8296, 0.8457], ["O", 0.8902, 0.6596, 0.5656], ["O", 0.7932, 0.0089, 0.6196], ["Al", 0.1454, 0.7099, 0.8207], ["Al", 0.3882, 0.2093, 0.8083], ["O", 0.5142, 0.2985, 0.8189], ["O", 0.6329, 0.3685, 0.7526], ["O", 0.8871, 0.4887, 0.6945], ["O", 0.8589, 0.9456, 0.5497], ["O", 0.8452, 0.6804, 0.909], ["O", 0.1698, 0.6525, 0.6948], ["Al", 0.5784, 0.7809, 0.8709], ["O", 0.1443, 0.3034, 0.4914], ["Si", 0.5864, 0.4419, 0.7162], ["O", 0.972, 0.3105, 0.526], ["Si", 0.5598, 0.5266, 0.575], ["Al", 0.2986, 0.787, 0.7569], ["O", 0.3243, 0.1172, 0.9329], ["Al", 0.0508, 0.1726, 0.9233], ["O", 0.2669, 0.5363, 0.9205], ["Al", 0.4412, 0.4202, 0.9337], ["Si", 0.9509, 0.6354, 0.9352], ["Al", 0.8151, 0.1964, 0.7149], ["O", 0.7131, 0.2397, 0.8997], ["Al", 0.9809, 0.847, 0.8447], ["O", 0.498, 0.5489, 0.6168], ["O", 0.2115, 0.049, 0.6787], ["Al", 0.3821, 0.8217, 0.9256], ["O", 0.9703, 0.8746, 0.8936], ["Si", 0.7928, 0.5728, 0.6785], ["O", 0.7406, 0.7987, 0.5963], ["O", 0.1748, 0.7161, 0.7711], ["O", 0.0568, 0.0195, 0.7559], ["O", 0.0248, 0.936, 0.4884], ["Si", 0.8379, 0.8969, 0.5958], ["O", 0.7987, 0.7002, 0.6968], ["O", 0.0156, 0.3086, 0.9451], ["O", 0.8126, 0.1965, 0.6643], ["O", 0.3914, 0.8811, 0.4535], ["O", 0.913, 0.4499, 0.7925], ["O", 0.8418, 0.4311, 0.8888], ["Al", 0.7178, 0.0141, 0.7501], ["O", 0.4348, 0.8162, 0.8752], ["Si", 0.8035, 0.7817, 0.7336], ["O", 0.7037, 0.8745, 0.7351], ["Si", 0.681, 0.2634, 0.9448], ["O", 0.7981, 0.2601, 0.8228], ["O", 0.5491, 0.7078, 0.8256], ["O", 0.3599, 0.1861, 0.8585], ["O", 0.7946, 0.9394, 0.9482], ["O", 0.5112, 0.7599, 0.9434], ["O", 0.2576, 0.2856, 0.7985], ["O", 0.1511, 0.7528, 0.4721], ["O", 0.9092, 0.1841, 0.5928], ["Si", 0.2371, 0.9506, 0.8276], ["Al", 0.0678, 0.1748, 0.6089], ["O", 0.9069, 0.1139, 0.5034], ["Si", 0.1998, 0.1852, 0.6824], ["O", 0.6299, 0.6664, 0.8968], ["O", 0.4534, 0.0122, 0.5102], ["O", 0.5889, 0.1292, 0.4649], ["O", 0.7883, 0.7015, 0.774], ["O", 0.8554, 0.0526, 0.7293], ["Si", 0.3681, 0.5533, 0.6333], ["Al", 0.75, 0.3346, 0.8618], ["Si", 0.7763, 0.6635, 0.5908], ["O", 0.338, 0.682, 0.6458], ["O", 0.9184, 0.1249, 0.915], ["Al", 0.228, 0.3626, 0.7521], ["O", 0.2434, 0.9256, 0.51], ["O", 0.0685, 0.6294, 0.9114], ["O", 0.4818, 0.5507, 0.9491], ["O", 0.3646, 0.3447, 0.734], ["O", 0.355, 0.3743, 0.9744], ["Al", 0.5818, 0.2347, 0.7662], ["Al", 0.8761, 0.8325, 0.9271], ["O", 0.6941, 0.5274, 0.938], ["O", 0.882, 0.9311, 0.8219], ["O", 0.6803, 0.1558, 0.737], ["O", 0.313, 0.8178, 0.709], ["O", 0.9972, 0.6975, 0.829], ["Si", 0.1075, 0.3351, 0.5371], ["O", 0.3271, 0.8639, 0.8048], ["O", 0.6718, 0.6005, 0.5693], ["Si", 0.3765, 0.9019, 0.5014], ["Al", 0.895, 0.3899, 0.935], ["Al", 0.1264, 0.1378, 0.7718], ["Si", 0.5109, 0.4175, 0.8417], ["O", 0.781, 0.6034, 0.8368], ["O", 0.1321, 0.4646, 0.5459], ["O", 0.4185, 0.4285, 0.88], ["O", 0.1785, 0.8428, 0.6488], ["O", 0.1101, 0.6343, 0.5974], ["O", 0.3491, 0.4681, 0.6697], ["O", 0.8147, 0.9131, 0.4725], ["Al", 0.1339, 0.5919, 0.7394], ["O", 0.4671, 0.1454, 0.7724], ["O", 0.9028, 0.3178, 0.4511], ["O", 0.2652, 0.6409, 0.5397], ["O", 0.5378, 0.1948, 0.5408], ["Si", 0.6374, 0.2684, 0.561], ["O", 0.1302, 0.8622, 0.8326], ["Al", 0.748, 0.5631, 0.8871], ["Si", 0.7967, 0.1457, 0.6217], ["O", 0.6916, 0.1306, 0.96], ["O", 0.2711, 0.5156, 0.7641], ["O", 0.5517, 0.3123, 0.9493], ["Si", 0.7544, 0.9597, 0.8351], ["Si", 0.1953, 0.5637, 0.5714], ["O", 0.2234, 0.0656, 0.8035], ["O", 0.1541, 0.1838, 0.8834], ["O", 0.2725, 0.6496, 0.8448], ["Al", 0.9045, 0.6027, 0.7988], ["O", 0.2495, 0.7602, 0.9254], ["O", 0.6882, 0.2029, 0.5996], ["Al", 0.9093, 0.301, 0.794], ["Si", 0.4891, 0.1441, 0.5002], ["O", 0.6469, 0.6484, 0.4671], ["O", 0.4214, 0.7896, 0.5241], ["O", 0.6728, 0.5184, 0.6923], ["O", 0.9889, 0.6022, 0.7546], ["O", 0.4958, 0.5332, 0.7352], ["O", 0.096, 0.0318, 0.6124], ["Al", 0.1576, 0.2847, 0.8385], ["O", 0.9228, 0.5211, 0.9592], ["O", 0.2892, 0.503, 0.5986], ["O", 0.1354, 0.2474, 0.5711], ["Al", 0.6953, 0.7049, 0.8137], ["O", 0.3759, 0.9006, 0.9709], ["O", 0.1045, 0.4344, 0.7356], ["O", 0.5898, 0.3922, 0.5713], ["Al", 0.8722, 0.2144, 0.5427], ["O", 0.1591, 0.6257, 0.9815], ["O", 0.952, 0.7498, 0.9639], ["O", 0.3974, 0.6881, 0.7759], ["O", 0.6408, 0.667, 0.9887], ["O", 0.0466, 0.2351, 0.8057], ["Al", 0.2787, 0.508, 0.8693], ["O", 0.1766, 0.2167, 0.7302], ["O", 0.7924, 0.5941, 0.6318], ["O", 0.1105, 0.1158, 0.9684], ["Al", 0.0111, 0.7328, 0.5823], ["Si", 0.8961, 0.9695, 0.5053], ["O", 0.8989, 0.2921, 0.7417], ["O", 0.3203, 0.243, 0.6692], ["Si", 0.1238, 0.968, 0.6531], ["Si", 0.3883, 0.6545, 0.5203], ["O", 0.4471, 0.5061, 0.8125], ["O", 0.742, 0.2683, 0.53], ["O", 0.5277, 0.351, 0.6854], ["Al", 0.9543, 0.4512, 0.7378], ["O", 0.3827, 0.6238, 0.4733], ["Si", 0.403, 0.5501, 0.7687], ["O", 0.4764, 0.5663, 0.5394], ["O", 0.1722, 0.4193, 0.856], ["Si", 0.2838, 0.1175, 0.8884], ["Al", 0.7837, 0.0754, 0.9167], ["O", 0.384, 0.2158, 0.4848], ["Si", 0.1289, 0.8467, 0.5053], ["O", 0.2707, 0.9855, 0.8727]]}, "structure_after_r2scan": {"lattice_angstrom": [[11.81, 0.0, 0.0], [0.0, 11.81, 0.0], [0.0, 0.0, 33.969]], "sites_fractional": [["In", 0.0107, 0.9918, 0.4251], ["In", 0.2421, 0.2217, 0.446], ["In", 0.9691, 0.4592, 0.4248], ["In", 0.2762, 0.7373, 0.4332], ["In", 0.4978, 0.9987, 0.4257], ["In", 0.7304, 0.2339, 0.4432], ["In", 0.5166, 0.5582, 0.4379], ["In", 0.7443, 0.7639, 0.4433], ["P", 0.1361, 0.3646, 0.3935], ["P", 0.3644, 0.1282, 0.3901], ["P", 0.1366, 0.8635, 0.3878], ["P", 0.3804, 0.6202, 0.3838], ["P", 0.6167, 0.3801, 0.4011], ["P", 0.8588, 0.117, 0.3928], ["P", 0.6302, 0.8706, 0.3901], ["P", 0.8703, 0.6294, 0.3963], ["In", 0.9961, 0.2439, 0.3503], ["In", 0.2486, 0.9994, 0.3462], ["In", 0.9987, 0.7458, 0.3484], ["In", 0.2444, 0.494, 0.3468], ["In", 0.5004, 0.2547, 0.3507], ["In", 0.7475, 0.9974, 0.3462], ["In", 0.5023, 0.7533, 0.3457], ["In", 0.7442, 0.4973, 0.3512], ["P", 0.125, 0.125, 0.3042], ["P", 0.375, 0.375, 0.3042], ["P", 0.125, 0.625, 0.3042], ["P", 0.375, 0.875, 0.3042], ["P", 0.625, 0.125, 0.3042], ["P", 0.875, 0.375, 0.3042], ["P", 0.625, 0.625, 0.3042], ["P", 0.875, 0.875, 0.3042], ["In", 0.0, 0.0, 0.2607], ["In", 0.25, 0.25, 0.2607], ["In", 0.0, 0.5, 0.2607], ["In", 0.25, 0.75, 0.2607], ["In", 0.5, 0.0, 0.2607], ["In", 0.75, 0.25, 0.2607], ["In", 0.5, 0.5, 0.2607], ["In", 0.75, 0.75, 0.2607], ["P", 0.125, 0.375, 0.2173], ["P", 0.375, 0.125, 0.2173], ["P", 0.125, 0.875, 0.2173], ["P", 0.375, 0.625, 0.2173], ["P", 0.625, 0.375, 0.2173], ["P", 0.875, 0.125, 0.2173], ["P", 0.625, 0.875, 0.2173], ["P", 0.875, 0.625, 0.2173], ["In", 0.0, 0.25, 0.1738], ["In", 0.25, 0.0, 0.1738], ["In", 0.0, 0.75, 0.1738], ["In", 0.25, 0.5, 0.1738], ["In", 0.5, 0.25, 0.1738], ["In", 0.75, 0.0, 0.1738], ["In", 0.5, 0.75, 0.1738], ["In", 0.75, 0.5, 0.1738], ["P", 0.125, 0.125, 0.1304], ["P", 0.375, 0.375, 0.1304], ["P", 0.125, 0.625, 0.1304], ["P", 0.375, 0.875, 0.1304], ["P", 0.625, 0.125, 0.1304], ["P", 0.875, 0.375, 0.1304], ["P", 0.625, 0.625, 0.1304], ["P", 0.875, 0.875, 0.1304], ["In", 0.0049, 0.995, 0.0859], ["In", 0.2515, 0.2474, 0.0873], ["In", 0.0015, 0.4954, 0.0883], ["In", 0.2503, 0.7533, 0.0865], ["In", 0.4961, 0.0055, 0.087], ["In", 0.7491, 0.2515, 0.0858], ["In", 0.5007, 0.5032, 0.087], ["In", 0.7515, 0.7489, 0.0865], ["P", 0.1306, 0.3755, 0.0437], ["P", 0.3663, 0.1199, 0.0401], ["P", 0.1447, 0.8911, 0.04], ["P", 0.3804, 0.6324, 0.0434], ["P", 0.6258, 0.3818, 0.0425], ["P", 0.8811, 0.1266, 0.0424], ["P", 0.6269, 0.8859, 0.0445], ["P", 0.8762, 0.6162, 0.0454], ["In", 0.0271, 0.2337, 0.0014], ["In", 0.2608, 0.023, 0.9807], ["In", 0.0391, 0.7258, 0.0146], ["In", 0.2677, 0.4929, 0.0023], ["In", 0.4723, 0.273, 0.0054], ["In", 0.7515, 0.0041, 0.0008], ["In", 0.4925, 0.7766, 0.0014], ["In", 0.7424, 0.5132, 0.9954], ["O", 0.943, 0.8329, 0.6099], ["Si", 0.5855, 0.6209, 0.9413], ["Si", 0.1846, 0.6335, 0.932], ["Al", 0.3923, 0.7246, 0.8257], ["O", 0.0022, 0.9568, 0.6788], ["O", 0.779, 0.3253, 0.9638], ["O", 0.6291, 0.426, 0.858], ["Si", 0.2381, 0.7364, 0.6728], ["O", 0.6813, 0.0046, 0.7984], ["O", 0.0886, 0.2177, 0.6549], ["Si", 0.3809, 0.337, 0.6855], ["Si", 0.9594, 0.9573, 0.7235], ["O", 0.7228, 0.0029, 0.8748], ["Al", 0.9999, 0.2281, 0.4775], ["O", 0.0824, 0.1379, 0.4468], ["O", 0.068, 0.7968, 0.5431], ["O", 0.9171, 0.8321, 0.7358], ["O", 0.693, 0.8175, 0.843], ["O", 0.8813, 0.6529, 0.5638], ["O", 0.7839, 0.001, 0.6175], ["Al", 0.1393, 0.6968, 0.8189], ["Al", 0.3817, 0.1958, 0.8061], ["O", 0.5082, 0.2855, 0.8164], ["O", 0.6229, 0.356, 0.7499], ["O", 0.8794, 0.4759, 0.6926], ["O", 0.8488, 0.9365, 0.5479], ["O", 0.8402, 0.67, 0.9075], ["O", 0.1618, 0.6405, 0.693], ["Al", 0.5712, 0.7683, 0.869], ["O", 0.138, 0.2958, 0.4915], ["Si", 0.5774, 0.4299, 0.7135], ["O", 0.9647, 0.3028, 0.5255], ["Si", 0.5524, 0.5195, 0.5737], ["Al", 0.2922, 0.7756, 0.7553], ["O", 0.3192, 0.1067, 0.9308], ["Al", 0.0478, 0.1644, 0.9216], ["O", 0.2602, 0.5261, 0.9188], ["Al", 0.438, 0.408, 0.9315], ["Si", 0.9457, 0.6253, 0.9339], ["Al", 0.807, 0.184, 0.7138], ["O", 0.7089, 0.227, 0.8976], ["Al", 0.9744, 0.8331, 0.8428], ["O", 0.4896, 0.5387, 0.6154], ["O", 0.2058, 0.0373, 0.677], ["Al", 0.3759, 0.8114, 0.9232], ["O", 0.9653, 0.863, 0.8914], ["Si", 0.7852, 0.5606, 0.6769], ["O", 0.7321, 0.7902, 0.5954], ["O", 0.1687, 0.7038, 0.7692], ["O", 0.0487, 0.0074, 0.7537], ["O", 0.0202, 0.9325, 0.4879], ["Si", 0.829, 0.8884, 0.5943], ["O", 0.7901, 0.6877, 0.6951], ["O", 0.0133, 0.301, 0.9429], ["O", 0.8035, 0.1873, 0.6631], ["O", 0.3855, 0.8753, 0.4525], ["O", 0.9056, 0.4369, 0.7904], ["O", 0.8357, 0.4195, 0.8868], ["Al", 0.7092, 0.0016, 0.7487], ["O", 0.4278, 0.804, 0.8728], ["Si", 0.7955, 0.7694, 0.7321], ["O", 0.6957, 0.8622, 0.7334], ["Si", 0.6776, 0.2526, 0.9428], ["O", 0.7906, 0.2481, 0.8207], ["O", 0.5424, 0.692, 0.8242], ["O", 0.3574, 0.1701, 0.8561], ["O", 0.7949, 0.9325, 0.947], ["O", 0.5051, 0.7489, 0.9405], ["O", 0.2522, 0.2742, 0.7971], ["O", 0.1411, 0.748, 0.4699], ["O", 0.9039, 0.1741, 0.5916], ["Si", 0.2297, 0.9379, 0.8263], ["Al", 0.0612, 0.1646, 0.6082], ["O", 0.8995, 0.108, 0.5022], ["Si", 0.1924, 0.1732, 0.6815], ["O", 0.6252, 0.6545, 0.8947], ["O", 0.4472, 0.0052, 0.5087], ["O", 0.5827, 0.1242, 0.4644], ["O", 0.7817, 0.6886, 0.7722], ["O", 0.8465, 0.0398, 0.727], ["Si", 0.3595, 0.5434, 0.6319], ["Al", 0.7437, 0.3231, 0.8597], ["Si", 0.7687, 0.6553, 0.5899], ["O", 0.329, 0.6721, 0.6437], ["O", 0.9154, 0.1179, 0.9125], ["Al", 0.2214, 0.3506, 0.7507], ["O", 0.2369, 0.917, 0.5088], ["O", 0.0626, 0.6185, 0.9098], ["O", 0.4765, 0.5394, 0.9468], ["O", 0.357, 0.3327, 0.7318], ["O", 0.3514, 0.364, 0.9722], ["Al", 0.5738, 0.2225, 0.7648], ["Al", 0.8724, 0.8233, 0.9256], ["O", 0.6886, 0.5161, 0.9361], ["O", 0.8755, 0.9156, 0.8193], ["O", 0.673, 0.1438, 0.7358], ["O", 0.3052, 0.8063, 0.7072], ["O", 0.9915, 0.6839, 0.8271], ["Si", 0.1003, 0.3277, 0.5371], ["O", 0.3201, 0.8517, 0.8032], ["O", 0.6636, 0.5942, 0.568], ["Si", 0.3701, 0.8945, 0.5006], ["Al", 0.8906, 0.3796, 0.9332], ["Al", 0.1186, 0.1245, 0.7704], ["Si", 0.5039, 0.4041, 0.8396], ["O", 0.7758, 0.591, 0.8352], ["O", 0.1238, 0.458, 0.5446], ["O", 0.4113, 0.416, 0.8779], ["O", 0.1697, 0.8317, 0.6472], ["O", 0.1012, 0.6265, 0.596], ["O", 0.3388, 0.4571, 0.6677], ["O", 0.8134, 0.9096, 0.4695], ["Al", 0.1278, 0.5791, 0.7378], ["O", 0.4585, 0.1333, 0.7695], ["O", 0.8993, 0.3139, 0.4505], ["O", 0.2569, 0.6338, 0.5383], ["O", 0.5301, 0.1886, 0.5397], ["Si", 0.6313, 0.2618, 0.5586], ["O", 0.1233, 0.8489, 0.8306], ["Al", 0.7445, 0.5526, 0.8856], ["Si", 0.7911, 0.1373, 0.6203], ["O", 0.6885, 0.1207, 0.9583], ["O", 0.2644, 0.5038, 0.7619], ["O", 0.5485, 0.3018, 0.9472], ["Si", 0.7489, 0.9463, 0.8333], ["Si", 0.1872, 0.5566, 0.5702], ["O", 0.2148, 0.0525, 0.8021], ["O", 0.1503, 0.1734, 0.8812], ["O", 0.266, 0.6362, 0.8427], ["Al", 0.8984, 0.5897, 0.797], ["O", 0.243, 0.7508, 0.9225], ["O", 0.6866, 0.1965, 0.5962], ["Al", 0.9025, 0.2881, 0.7923], ["Si", 0.4818, 0.1376, 0.4994], ["O", 0.6408, 0.6449, 0.4637], ["O", 0.4147, 0.7818, 0.5229], ["O", 0.6644, 0.5061, 0.6896], ["O", 0.9828, 0.5893, 0.7527], ["O", 0.4874, 0.5222, 0.7324], ["O", 0.0908, 0.0217, 0.6107], ["Al", 0.151, 0.2736, 0.8366], ["O", 0.9173, 0.5109, 0.9578], ["O", 0.2818, 0.4945, 0.5965], ["O", 0.1284, 0.2393, 0.5707], ["Al", 0.6887, 0.6908, 0.812], ["O", 0.3711, 0.8908, 0.9683], ["O", 0.0982, 0.4213, 0.7334], ["O", 0.5855, 0.3861, 0.5685], ["Al", 0.8641, 0.2074, 0.5421], ["O", 0.1563, 0.6198, 0.9797], ["O", 0.9479, 0.7399, 0.9622], ["O", 0.3913, 0.6764, 0.774], ["O", 0.6369, 0.6593, 0.9856], ["O", 0.0402, 0.223, 0.8039], ["Al", 0.271, 0.4959, 0.8678], ["O", 0.1705, 0.2037, 0.7291], ["O", 0.7867, 0.5831, 0.6301], ["O", 0.1065, 0.1085, 0.9669], ["Al", 0.0025, 0.7248, 0.5809], ["Si", 0.8902, 0.9637, 0.5043], ["O", 0.8927, 0.2789, 0.74], ["O", 0.3107, 0.2326, 0.6668], ["Si", 0.1168, 0.9576, 0.6516], ["Si", 0.3805, 0.6468, 0.5194], ["O", 0.441, 0.4923, 0.81], ["O", 0.7341, 0.2598, 0.526], ["O", 0.5182, 0.3413, 0.682], ["Al", 0.948, 0.4385, 0.7359], ["O", 0.3754, 0.6171, 0.4723], ["Si", 0.3963, 0.5386, 0.7667], ["O", 0.4692, 0.5583, 0.5379], ["O", 0.1642, 0.4083, 0.854], ["Si", 0.279, 0.1057, 0.8864], ["Al", 0.781, 0.0668, 0.9146], ["O", 0.3777, 0.2089, 0.483], ["Si", 0.1213, 0.8396, 0.5042], ["O", 0.263, 0.9731, 0.8714]]}, "definitions": "The barrier for holes is the channel's valence edge less the insulator's, and that for electrons is the insulator's conduction edge less the channel's. By our own rule, the glass's valence edge passes over one filled level for every 20 anions, which in oxides usually puts it 0.2 to 0.7 eV under the highest, and with nitrogen can put it further. Its conduction edge passes over up to as many empty levels that are spread over fewer than ten atoms.", "run_times": ["r²SCAN and HSE06 on the channel's crystal in our DFT code (8 atoms): 28 s on 16 vCPUs (AMD EPYC).", "melt, quench and vibrations of the glass with PET-MAD, 6 runs (121 atoms): 1,973 to 2,787 s each on 4 vCPUs (AMD EPYC).", "r²SCAN relaxation of the glass in our DFT code, 6 runs (121 atoms): 88 to 274 s each on 16 vCPUs (AMD EPYC).", "levels of the glass in our DFT code, once with HSE06 and twice with dielectric-dependent PBE0, 6 runs (121 atoms): 221 to 248 s each on 16 vCPUs (AMD EPYC).", "melt and quench of the insulator on the channel with PET-MAD, 10 runs (265 atoms): 907 to 1,501 s each on 16 vCPUs (AMD EPYC, Intel Xeon).", "r²SCAN relaxation of the stack in our DFT code, 10 runs (265 atoms): 253 to 641 s each on 16 vCPUs (Intel Xeon)."]}